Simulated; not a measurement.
{"what": "The passage of one F atom through monolayer h-BN with a single N vacancy.", "series": ["Non-metal atoms through monolayer h-BN with a single N vacancy (the atom changes)", "F atoms through openings in monolayer h-BN (the opening changes)"], "method": "Plane-wave PAW DFT in VASP 6.6.1, with Gaussian smearing of 0.01 eV, and a correction of the energy for the cell's dipole. Structures, and every value that names no other method, are from r²SCAN+rVV10 on Γ alone, at its own lattice constant. Structures, paths and vibrations are on quicker settings (450 eV, coarser grids and softer datasets), and the values under energies are single points at 500 eV. At each minimum and top the next lower total moment was tried too. So was the next higher, if the free guest and the empty sheet have that much, if moments were opposed, or if the gap for turning a spin was under 1.2 eV. Where a low-lying state had two or more unpaired electrons on separate atoms, one start with those opposed was tried as well. The values of HSE06+D3(BJ), rev-vdW-DF2, RPBE+D3(0) are single points at those structures, from r²SCAN+rVV10's lowest spin state and any of another total within 0.4 eV, and not their own minima or saddles. D3 is added by the library dftd3, with no three-body term. The periodic cell is neutral, with one guest, and the sheet free-standing, with no substrate or field. Spin is collinear, with no spin–orbit coupling. Energies are static, with no zero-point or thermal terms, except where they say so.", "search": "The learned potential PET-MAD-S 1.6 proposed the structures: it dropped the atom on up to ten spots of each face (or of one, where they're alike) and put it at 16 random places in the sheet, all within 2.3 Å of the defect's middle, and relaxed 1 way through, of which 1 had its minima relaxed in DFT. The minima and tops given here were then relaxed in r²SCAN+rVV10, with every atom free and the cell fixed, by our own optimiser. A hop's images were roughly relaxed across it, each with a spring to its proposed place, and its saddle was then converged with no spring. A saddle's order was tested only in the guest's own vibrations. The atom was also dropped into the widest channel in r²SCAN+rVV10 itself, and straight over the potential's best landing if that lay within the sheet and no other drop had reached it. The path is the lowest over all those hops, which may be joined through copies by symmetry. Hops that looked far lower than the highest weren't climbed. No path was tried on which the atom stays behind in place of one of the sheet's, or carries one away, so a lower route may exist.", "lab_check": "This kind missed its only measured barrier: r²SCAN+rVV10 gives 4.2 eV for H through flat graphene, four times the 1.0 eV that one lab infers for it (Sun et al., arXiv:1912.09220), perhaps of another process. H's binding to graphene is within 3% of a value inferred from its lifetime on graphite, and Si's bond in graphene's vacancy within 4% of its imaged length. Six of seven observed sites or moments are right. The exception is H on h-BN, which is seen on B in a thin film, and here rests unbonded. Nothing is checked for the chalcogenides, or for a barrier at a defect.", "known_errors": "The search can miss a lower path or minimum. Two random cases that were searched again, harder and from another seed, gave the same within 1 meV, which is too few to say how often. The cell's size is still untested for atoms. The other functionals are at the main one's lattice constant, so part of their spread is strain. In graphene and h-BN, RPBE gains about 0.8 eV for each Å by which the sheet's bonds lengthen in all, which can be most of a low barrier, and rev-vdW-DF2 a third of that. ", "definitions": "A minimum counts if the guest has pulled none of the sheet's atoms from its place and lies within 3.1 Å of the defect's axis, or else only where no other was found. A landing is the lowest such one that an atom dropped from that side relaxed into, which can lie within the sheet, or any lower one on the paths at over 0.5 Å from the middle on that side, if the way from there has the same top. A barrier is the path's top over that landing, so it leaves out the energy to get away again afterwards. The binding energy is the free atom's and the empty sheet's, less that of the deepest minimum that counts, which needn't lie on the path. A height is over the sheet's middle plane, as that lies about the atom. ", "empty_sheet": {"cell": "B36N35", "lattice_constant_A": 2.498, "faces_are_alike": false, "widest_straight_channel_radius_to_the_nuclei_A": 1.39, "buckling_A": 0.51, "cell_moment_muB": {"r²SCAN+rVV10": 1.0, "HSE06+D3(BJ)": 1.0, "rev-vdW-DF2": 1.0, "RPBE+D3(0)": 1.0}, "gap_between_the_cells_levels_at_Γ_eV": {"r²SCAN+rVV10": 1.53, "HSE06+D3(BJ)": 1.85}, "about": "It was relaxed from the lowest form that an earlier search, in our DFT code, had found from starts near the plain cut. One whose atoms have hopped to other sites could be lower.", "largest_move_as_the_opening_relaxed_A": 0.36}, "free_atom_moment_muB": {"r²SCAN+rVV10": 1.0, "HSE06+D3(BJ)": 1.0, "rev-vdW-DF2": 1.0, "RPBE+D3(0)": 1.0}, "outcome": "In r²SCAN+rVV10 the top lies 3.2 eV under the free atom, so the barrier and any rate are only those of moving between two bound sites, and not of getting free. In r²SCAN+rVV10 the opening holds the atom 5.0 eV more tightly than the perfect sheet's face does, so getting away costs more than passing.", "energies": {"barrier_from_above_eV": {"r²SCAN+rVV10": 3.39, "HSE06+D3(BJ)": 3.62, "rev-vdW-DF2": 3.68, "RPBE+D3(0)": 3.85}, "barrier_from_below_eV": {"r²SCAN+rVV10": 3.39, "HSE06+D3(BJ)": 3.62, "rev-vdW-DF2": 3.68, "RPBE+D3(0)": 3.85}, "binding_energy_eV": {"r²SCAN+rVV10": 6.62, "HSE06+D3(BJ)": 6.59, "rev-vdW-DF2": 6.76, "RPBE+D3(0)": 6.36}, "top_over_the_free_atom_eV": {"r²SCAN+rVV10": -3.23, "HSE06+D3(BJ)": -2.96, "rev-vdW-DF2": -3.08, "RPBE+D3(0)": -2.51}, "deepest_minimum_over_half_a_molecule_of_F₂_eV": {"r²SCAN+rVV10": -5.78, "HSE06+D3(BJ)": -5.83, "rev-vdW-DF2": -5.58, "RPBE+D3(0)": -5.39}, "top_over_half_a_molecule_of_F₂_eV": {"r²SCAN+rVV10": -2.39, "HSE06+D3(BJ)": -2.21, "rev-vdW-DF2": -1.9, "RPBE+D3(0)": -1.54}, "deepest_minimum_over_an_adatom_on_the_perfect_sheet_eV": {"r²SCAN+rVV10": -5.0, "HSE06+D3(BJ)": -5.5, "rev-vdW-DF2": -4.68, "RPBE+D3(0)": -4.57}, "top_over_an_adatom_on_the_perfect_sheet_eV": {"r²SCAN+rVV10": -1.61, "HSE06+D3(BJ)": -1.88, "rev-vdW-DF2": -1.0, "RPBE+D3(0)": -0.72}}, "agreement": {"barrier_from_above": "The 4 functionals span 0.46 eV (14% of r²SCAN+rVV10's value), and agree on the sign.", "binding_energy": "The 4 functionals span 0.40 eV (6% of r²SCAN+rVV10's value), and agree on the sign.", "top_over_the_free_atom": "The 4 functionals span 0.72 eV (22% of r²SCAN+rVV10's value), and agree on the sign."}, "the_guest's_vibrations_per_cm": {"about": "Harmonic, and negative where imaginary. The sheet is held still, so the top's lowest, which is taken as the one along the path, can be real. Those under about 100, or 200 for H, are within the noise.", "at_the_landing_from_above": [192, 277, 706], "at_the_top": [91, 364, 612]}, "what_zero_point_energy_would_add_to_the_barrier_eV": -0.01, "rates": {"about": "Passages a second of an atom at the upper landing, by harmonic transition-state theory with no tunnelling: the prefactor times exp(−barrier/kT). The prefactor has only the guest's own vibrations and zero-point energy, with the sheet held still and soft or imaginary modes taken as at least 50 cm⁻¹, so it's rough, by a factor of ten or more. It leaves out getting away on the far side, and the atom's leaving, pairing or etching the sheet by easier ways.", "at_25_C": {"log10_of_the_prefactor_per_s": 12.7, "log10_of_the_rate_per_s": {"r²SCAN+rVV10": -44.6, "HSE06+D3(BJ)": -48.4, "rev-vdW-DF2": -49.5, "RPBE+D3(0)": -52.3}, "spread_in_decades": 7.8}, "at_400_C": {"log10_of_the_prefactor_per_s": 12.7, "log10_of_the_rate_per_s": {"r²SCAN+rVV10": -12.7, "HSE06+D3(BJ)": -14.4, "rev-vdW-DF2": -14.8, "RPBE+D3(0)": -16.1}, "spread_in_decades": 3.4}}, "landing_from_above": {"height_A": 1.69, "nearest_neighbours_A": {"B": [1.36]}, "moment_in_the_guest's_paw_sphere_muB": 0.0, "guest_bader_charge_e": -0.86, "largest_move_of_a_sheet_atom_A": 0.88, "cell_moment_muB": 0, "gap_between_the_cells_levels_at_Γ_eV": {"r²SCAN+rVV10": 4.23, "HSE06+D3(BJ)": 4.98}}, "landing_from_below": {"height_A": -1.69, "nearest_neighbours_A": {"B": [1.36]}, "moment_in_the_guest's_paw_sphere_muB": 0.0, "guest_bader_charge_e": -0.86, "largest_move_of_a_sheet_atom_A": 1.1, "cell_moment_muB": 0, "gap_between_the_cells_levels_at_Γ_eV": {"r²SCAN+rVV10": 4.23, "HSE06+D3(BJ)": 4.98}}, "top_of_the_path": {"height_A": -0.02, "nearest_neighbours_A": {"B": [1.4]}, "moment_in_the_guest's_paw_sphere_muB": 0.0, "guest_bader_charge_e": -0.89, "largest_move_of_a_sheet_atom_A": 0.76, "cell_moment_muB": 0, "largest_opposed_moments_in_the_atoms'_spheres_muB": {"r²SCAN+rVV10": [0.37, -0.37], "HSE06+D3(BJ)": [0.37, -0.37], "rev-vdW-DF2": [0.35, -0.35], "RPBE+D3(0)": [0.36, -0.36]}, "gap_between_the_cells_levels_at_Γ_eV": {"r²SCAN+rVV10": 2.53, "HSE06+D3(BJ)": 3.05}, "energy_of_deforming_the_sheet_alone_eV": 2.25}, "path": {"about": "From above to below, in r²SCAN+rVV10 on the quicker settings. Energies count from the landing from above, and the images' include the smearing's entropy. Images are only roughly relaxed, on springs, and can lie a few per cent over a saddle. Of two humps in a hop that mirror each other only one was climbed.", "steps": [{"minimum_eV": 0.0, "height_A": 1.69, "nearest_neighbours_A": {"B": [1.36]}}, {"hop": "climbed", "top_eV": 3.39, "images_height_A": [1.69, 1.53, 1.29, 0.96, 0.62, 0.41, -0.02, -0.4, -0.65, -0.99, -1.28, -1.52, -1.69], "images_eV": [0.0, 0.13, 0.59, 1.49, 2.74, 3.35, 3.39, 3.35, 2.73, 1.47, 0.59, 0.13, 0.0], "images_cell_moment_muB": [0.0, 0.0, 0.0, 0.0, 0.0, 0.0, 0.0, 0.0, 0.0, 0.0, 0.0, 0.0, 0.0]}, {"minimum_eV": 0.0, "height_A": -1.69, "nearest_neighbours_A": {"B": [1.36]}}], "crosses_this_far_from_the_axis_A": 0.2}, "structures": {"about": "Cartesian positions in Å, from r²SCAN+rVV10, of the guest and then of 24 of the sheet's atoms about its way.", "cell": [[14.99, 0.0, 0.0], [-7.495, 12.982, 0.0], [0.0, 0.0, 14.0]], "empty": ["B -1.09 0.70 0.12", "B -2.47 2.87 -0.01", "N -1.21 2.14 -0.03", "B 1.24 -3.60 -0.14", "B 0.00 -1.43 -0.36", "N 1.23 -2.14 -0.18", "B 1.09 0.70 0.12", "N 2.39 0.00 0.15", "B 0.00 2.91 -0.06", "N 1.21 2.14 -0.03", "N 0.00 4.34 -0.09", "B 2.47 -1.44 0.01", "N 3.73 -2.15 0.04", "B 3.68 0.71 0.13", "B 2.47 2.87 -0.01", "N 3.72 2.15 0.08", "N -3.73 -2.15 0.04", "B -3.68 0.71 0.13", "N -2.39 0.00 0.15", "N -3.72 2.15 0.08", "B -1.24 -3.60 -0.14", "N 0.00 -4.33 -0.16", "B -2.47 -1.44 0.01", "N -1.23 -2.14 -0.18"], "landing_from_above": ["F -0.72 0.42 1.99", "B -1.44 0.83 0.92", "B -2.53 2.90 0.22", "N -1.30 2.19 0.45", "B 1.26 -3.59 -0.11", "B 0.13 -1.29 -0.05", "N 1.28 -2.15 -0.13", "B 1.18 0.53 -0.05", "N 2.50 -0.04 -0.13", "B -0.03 2.83 0.21", "N 1.17 2.02 0.04", "N -0.01 4.28 0.08", "B 2.55 -1.47 -0.15", "N 3.78 -2.19 -0.16", "B 3.74 0.70 -0.11", "B 2.44 2.80 -0.01", "N 3.72 2.14 -0.07", "N -3.71 -2.13 0.08", "B -3.77 0.74 0.22", "N -2.54 0.03 0.45", "N -3.78 2.18 0.20", "B -1.21 -3.52 -0.01", "N 0.01 -4.29 -0.08", "B -2.46 -1.39 0.21", "N -1.16 -2.03 0.04"], "landing_from_below": ["F 0.72 0.42 -1.99", "B -1.18 0.53 0.05", "B -2.44 2.80 0.01", "N -1.17 2.02 -0.05", "B 1.21 -3.52 0.01", "B -0.13 -1.29 0.05", "N 1.16 -2.03 -0.05", "B 1.44 0.83 -0.92", "N 2.54 0.03 -0.45", "B 0.03 2.83 -0.21", "N 1.30 2.19 -0.45", "N 0.01 4.28 -0.08", "B 2.46 -1.39 -0.21", "N 3.71 -2.14 -0.08", "B 3.77 0.74 -0.22", "B 2.53 2.90 -0.22", "N 3.78 2.18 -0.20", "N -3.78 -2.19 0.17", "B -3.74 0.70 0.11", "N -2.50 -0.04 0.13", "N -3.72 2.14 0.07", "B -1.26 -3.59 0.11", "N -0.01 -4.29 0.07", "B -2.55 -1.47 0.15", "N -1.28 -2.15 0.13"], "top_of_the_path": ["F 0.14 0.08 -0.02", "B -1.43 0.79 0.80", "B -2.51 2.90 0.25", "N -1.27 2.19 0.45", "B 1.26 -3.62 -0.26", "B -0.03 -1.64 -0.81", "N 1.26 -2.20 -0.47", "B 1.35 0.78 -0.01", "N 2.51 0.00 -0.21", "B -0.02 2.88 0.30", "N 1.26 2.17 0.19", "N 0.00 4.32 0.20", "B 2.49 -1.46 -0.33", "N 3.74 -2.16 -0.22", "B 3.77 0.72 -0.11", "B 2.51 2.90 0.11", "N 3.75 2.16 0.00", "N -3.74 -2.16 0.01", "B -3.75 0.72 0.14", "N -2.50 0.00 0.25", "N -3.75 2.17 0.19", "B -1.25 -3.61 -0.13", "N 0.00 -4.33 -0.19", "B -2.48 -1.43 0.00", "N -1.25 -2.16 -0.25"]}, "run_times": ["r²SCAN+rVV10 relaxations of the perfect sheet's unit in VASP, at eight lattice constants (2 atoms): 412 s on 8 vCPUs (AMD EPYC).", "r²SCAN+rVV10 relaxation in VASP, with any trials of other spin states, 7 runs (71 to 72 atoms): 1,248 to 11,928 s each on 16 vCPUs (AMD EPYC, Intel Xeon).", "a search for resting places and paths, by the learned potential PET-MAD-S 1.6 (72 atoms): 245 s on 8 vCPUs (Intel Xeon).", "r²SCAN+rVV10 relaxation of one image across its path, in VASP, 19 runs (72 atoms): 561 to 4,779 s each on 16 vCPUs (AMD EPYC, Intel Xeon).", "r²SCAN+rVV10 search for the lowest crossing of two spin states, in VASP, 2 runs (72 atoms): 6,557 to 9,509 s each on 16 vCPUs (AMD EPYC).", "r²SCAN+rVV10 search for a saddle in VASP, with the guest's vibrations and any trials of other spin states there (72 atoms): 2,902 s on 16 vCPUs (AMD EPYC).", "single points in VASP, with any trials of other spin states, by r²SCAN+rVV10, rev-vdW-DF2, RPBE+D3(0), 4 runs (71 to 72 atoms): 803 to 2,116 s each on 16 vCPUs (AMD EPYC, Intel Xeon).", "single points in VASP, with any trials of other spin states, by r²SCAN+rVV10, HSE06+D3(BJ), 4 runs (71 to 72 atoms): 540 to 996 s each on 32 vCPUs (AMD EPYC, Intel Xeon).", "single points in VASP, with any trials of other spin states, by r²SCAN+rVV10 (71 atoms): 953 s on 16 vCPUs (AMD EPYC).", "the guest's vibrations by finite differences, in r²SCAN+rVV10, in VASP (72 atoms): 387 s on 16 vCPUs (AMD EPYC).", "single points in VASP, with any trials of other spin states, by r²SCAN+rVV10, rev-vdW-DF2, RPBE+D3(0), 2 runs (1 to 2 atoms): 164 to 590 s each on 8 vCPUs (AMD EPYC).", "single points in VASP, with any trials of other spin states, by r²SCAN+rVV10, HSE06+D3(BJ), 2 runs (1 to 2 atoms): 159 to 284 s each on 8 vCPUs (AMD EPYC).", "single points in VASP, with any trials of other spin states, by r²SCAN+rVV10 (1 atoms): 207 s on 8 vCPUs (AMD EPYC).", "r²SCAN+rVV10 relaxation in VASP, with any trials of other spin states (2 atoms): 161 s on 8 vCPUs (Intel Xeon)."]}